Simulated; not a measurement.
{"formula": "Ti4ZnInN2", "space_group": "P-6m2", "property": "optical response and colour of a metal", "method": {"name": "r²SCAN", "program": "dft", "known_error": "In our tests on 21 metals, its reflectance near 633 nm missed the measured one by 4 percentage points in the median, but by 19 to 28 in copper, TiN and AuAl₂, and in an earlier test by 38 in VN."}, "notes": ["The spectrum is that of independent particles, without local fields or spin–orbit coupling. The free electrons' damping isn't calculated, but taken as 0.1 eV. The transitions between bands are smeared by 0.1 eV, and their lifetimes, which would smooth peaks and dips, are left out.", "A reflectance is a flat surface's at normal incidence, and the colour is that of its mirror reflection in daylight. They and ε are means over polarisations. The film is free-standing and has that mean ε, and the sunlight is AM1.5G. The sphere is far smaller than the wavelength, and a value for a range is a mean over photon energy. The dip is the lowest clear local minimum from 390 to 750 nm, and its place is only rough.", "The lowest plasmon is taken as the first energy at which ε₁ rises through zero with an ε₂ under 2, or under 5 if that zero is sharp. The strongest peak of energy loss can lie far higher. Over 8 eV ε₁ often grazes zero, so the plasmon can be many eV wide, and another zero could have counted. Its energy hasn't been tested against measurement."], "values": {"unscreened_plasma_energy_of_free_electrons_eV": 2.43, "least_unscreened_plasma_energy_over_polarisations_eV": 1.97, "polarisation_of_plasmon_and_onset": "across c", "lowest_plasmon_eV": 14.69, "interband_onset_eV": null, "reflectance_percent": {"450 nm": 50, "550 nm": 53, "633 nm": 49, "650 nm": 49}, "permittivity_at_633_nm": {"ε1": 3.5, "ε2": 18}, "dip_in_reflectance": {"wavelength_nm": 630, "reflectance_percent": 49}, "interband_ε2": {"0.5 eV": 53, "0.75 eV": 44, "1 eV": 44, "1.25 eV": 34, "1.5 eV": 26, "2 eV": 18, "3 eV": 14, "5 eV": 11}, "colour_CIELAB": {"L*": 77, "a*": -4, "b*": 1, "C*": 4}, "sunlight_absorbed_by_an_opaque_piece_percent": 44, "daylight_through_a_10_nm_film_percent": 22, "width_of_hyperbolic_range_eV": 0.0, "absorption_of_a_small_sphere_in_water_um2_per_um3": {"400 to 700 nm": 15, "700 to 1350 nm": 4.9}, "mean_interband_ε2_from_800_to_2500_nm": 39}, "structure": {"cell": {"a": 3.045, "c": 13.604}, "sites": [["Ti", "2g", 0, 0, 0.3238], ["Ti", "2h", "1/3", "2/3", 0.1601], ["Zn", "1a", 0, 0, 0], ["In", "1d", "1/3", "2/3", 0.5], ["N", "2i", "2/3", "1/3", 0.2415]], "relaxed_in": "r²SCAN", "starting_structure": "a calculated one from the Open Quantum Materials Database"}, "ground_state": {"method": "r²SCAN", "program": "dft", "energy_above_hull_meV_per_atom": 18, "magnetic_order": "none"}, "notes_on_the_results": {"notes": ["The free electrons' plasma energy is 2.43 eV (2.6 across c and 2.0 along c). The plasmon is given for light polarised across c, where the crystal conducts best. That polarisation's ε₁ first rises through zero at 0.31 eV, but with an ε₂ of 63 that is too damped to count as a plasmon. The lowest zero that is sharp, or has little loss, is the plasmon at 14.69 eV. By axis, the lowest plasmons are: none under 8 eV (a zero at 0.31 eV is too damped) across c and 7.15 eV (a zero at 0.24 eV is too damped) along c.", "Up to 8 eV, the mean ε₂ of the transitions between bands has local peaks of 13 at 5.2 eV and 5.8 at 7.5 eV. For light polarised across c, the ε₂ of the transitions between bands is already over 1 at 0.3 eV, the lowest energy that is looked at, so no onset is given. A clear window, in which it stays under 1 just above the plasmon, is looked for only where the plasmon lies under 5 eV.", "The absorption of a small sphere of it in water has no strong, clear peak between 0.5 and 5 eV, but rises to 38 μm² per μm³ by 5 eV. The sphere's plasmon needs ε₁ near −3.5 and a small ε₂.", "From 2.31 eV to 3.13 eV, ε₁ is negative for one polarisation and positive for another, and that is the widest of several such stretches. But to count as hyperbolic it has to be larger in size than ε₂ in both, and no such range is 0.05 eV wide. Within that stretch it comes nearest at 2.36 eV, where ε is −2.2 + 22i across c and 1.5 + 17i along c."]}, "run_times": {"this_property": ["r²SCAN single point with independent-particle optics (8 atoms, 784 k-points, 98 bands, k·p interpolation between the k-points): 59 s on 4 vCPUs (AMD EPYC)."]}}